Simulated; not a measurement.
{"formula": "Ca2Au3Zn4Sn", "space_group": "P-4m2", "property": "orbital make-up of the electronic states", "method": {"name": "r²SCAN, with Löwdin's projections of the states", "program": "our DFT code", "known_error": "In our tests on 61 crystals, our DFT code and VASP agreed within 0.05 eV on a centre and 1 point on a share nine times in ten, but another choice of orbitals often changes a share by 10 to 60% of itself, and typically moves a centre by 0.1 eV, or by 0.3 for an early metal's d and 0.7 for a metal's p."}, "notes": ["Our DFT code projects the states on free atoms' orbitals, made orthogonal by Löwdin's method, and our own script averages over energy, so counts and shares are approximate.", "A shell's centre is the mean energy of the middle 80% of its filled states, over all its element's atoms, and its marks are the means around their 10% and 90% points. Its count includes its share of the bonds, so a formally empty shell has one too.", "In our tests against measurement (in arXiv:1505.05245 and arXiv:2007.11150), r²SCAN put the d states of Zn and Cd 1.6 to 3.2 eV too high.", "Energies are from the Fermi level, and states are counted down to −12 eV, or −17 for Zn 3d, Sn 5s and Sn 5p. A shell may have gaps between its marks, so its centre is a mean and needn't be a level. Weight in a distant band can pull a mark far out, and the centre too.", "Densities of states are of both spins, and are converged to about 5%, except beside narrow peaks and in dips. Those at the Fermi level are averaged over about 0.1 eV, so beside a steep edge they take in its tail.", "The empty d shell of Ca is projected on for the shares, and not for the counts.", "The d shell of Ca is wide enough to take in part of the neighbours' states, so its weight at the Fermi level can be too high.", "These states are calculated without spin–orbit coupling, which would split Au 5d and Sn 5p."], "caution": "Some of these results are doubtful; see the notes after them.", "values": {"filled_shells": {"Au 5d": {"electrons_per_atom": 9.8, "centre_eV": -5.0, "lower_mark_eV": -6.5, "upper_mark_eV": -4.1}, "Zn 3d": {"electrons_per_atom": 10.0, "centre_eV": -7.62, "lower_mark_eV": -7.9, "upper_mark_eV": -6.8}, "Sn 5s": {"electrons_per_atom": 1.7, "centre_eV": -7.6, "lower_mark_eV": -10.0, "upper_mark_eV": -2.5}, "Sn 5p": {"electrons_per_atom": 3.7, "centre_eV": -3.2, "lower_mark_eV": -7.0, "upper_mark_eV": -0.7}}, "states_at_the_fermi_level_per_eV_per_atom": 0.41, "mean_states_per_eV_per_atom_in_ranges_from_the_fermi_level": {"−1.5 to 0 eV": 0.34, "−0.3 to 0 eV": 0.38, "0 to 0.3 eV": 0.41, "0 to 1.5 eV": 0.39}, "shares_at_the_fermi_level_percent": {"Ca 3d": 28, "Sn 5p": 10, "Au 5d": 5, "Sn 5s": 1, "Zn 3d": 1, "the rest": 55}, "states_at_the_fermi_level_per_eV_per_atom_of_its_element": {"Ca 3d": 0.56, "Au 5d": 0.066, "Zn 3d": 0.007, "Sn 5s": 0.061, "Sn 5p": 0.42}}, "structure": {"cell": {"a": 4.269, "c": 11.227}, "sites": [["Ca", "2g", 0, 0.5, 0.2552], ["Au", "1a", 0, 0, 0], ["Au", "2g", 0, 0.5, 0.6323], ["Zn", "1c", 0.5, 0.5, 0.5], ["Zn", "1d", 0, 0, 0.5], ["Zn", "2g", 0, 0.5, 0.8546], ["Sn", "1b", 0.5, 0.5, 0]], "relaxed_in": "r²SCAN", "starting_structure": "a calculated one from the Alexandria database"}, "ground_state": {"method": "r²SCAN", "program": "our DFT code", "energy_above_hull_meV_per_atom": 62, "magnetic_order": "none"}, "notes_on_the_results": {"notes": ["Within 1.5 eV of the Fermi level the density of states, per eV and atom and averaged over about 0.1 eV, is highest (0.44) at +0.70 eV. Within 1.5 eV of the Fermi level it is lowest (0.27) at −0.75 eV.", "The rest of the states lies in shells that aren't named, such as most elements' outer s, or in no orbital, as between the atoms. At the Fermi level it is so large that the named shells are a poor description. Most metals' empty p shells aren't projected on, so their neighbours' counts and shares take in part of that weight."]}, "run_times": {"this_property": ["Our DFT code, r²SCAN single point with density of states, 2 runs (10 atoms, 256 k-points, 1,350-point k-mesh for the density of states): 32 to 34 s each on 16 vCPUs (AMD EPYC).", "Of these, the runs added for the analysis of the shells (methods run: r²SCAN) used 8.5 vCPU-minutes.", "Of these, the runs added for the analysis of the Fermi level (methods run: r²SCAN) used 9.1 vCPU-minutes.", "A calculation may also rest on runs that weren't added for it."]}}